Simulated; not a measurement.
{"formula": "CaCO3", "space_group": "R-3c", "property": "relaxed structure and ground state", "method": {"name": "PBE", "program": "dft", "in_general": "The crystal is relaxed with density functional theory in a plane-wave PAW code, using PBE, a GGA functional, with spin. DFT starts from a learned potential's guess (PET-MAD or PET-OMat) where that lies near the starting structure, and from the starting structure too where the guess goes far. A few collinear magnetic orders are tried wherever a moment survives, and the relaxation keeps the starting symmetry unless such an order lowers it. All this is at 0 K, for perfectly ordered crystals, without zero-point energy, spin–orbit coupling, a Hubbard U or long-range dispersion forces."}, "structure": {"cell": {"a": 5.043, "c": 17.259}, "sites": [["Ca", "6b", 0, 0, 0], ["C", "6a", 0, 0, 0.25], ["O", "18e", 0.2569, 0, 0.25]], "relaxed_in": "PBE", "starting_structure": "a measured one from the Crystallography Open Database", "before_relaxation": {"space_group": "R-3c", "cell": {"a": 4.988, "c": 17.061}, "sites": [["Ca", "6b", 0, 0, 0], ["C", "6a", 0, 0, 0.25], ["O", "18e", 0.2567, 0, 0.25]]}}, "values": {"volume_Å3_per_atom": 12.67, "density_g_per_cm3": 2.62, "formation_energy_eV_per_atom": -2.274, "band_gap_eV": 5.06, "least_direct_gap_eV": 5.15, "magnetic_order": "none"}, "measured": ["Measured at 297 K: a = 4.988 Å and c = 17.061 Å (Markgraf and Reeder, American Mineralogist 70, 590, 1985; COD 9000965). The relaxed volume is 3.4% larger. In the measured cell, the relaxed fractional coordinates put every atom within 0.01 Å of its measured place."], "notes_on_the_results": {"notes": ["Relaxed CaCO₃: space group R-3c, 10 atoms in the primitive cell, 12.67 Å³ per atom, 2.62 g/cm³", "Neighbours: Ca has 6 O at 2.39 Å [CaO₆ octahedron]. C has 3 O at 1.30 Å. O has 1 C at 1.30 Å and 2 Ca at 2.39 Å.", "Formation energy: −2.274 eV per atom, from fcc Ca (space group Fm-3m), graphite (space group P6_3/mmc) and O₂ molecules.", "Magnetism: no moments survive from a start with parallel spins.", "Band gap (PBE): 5.06 eV, indirect, from the zone-boundary point k = (0, 0.5, 1) to a point near k = (0, 0, 1.14). The least direct gap is 5.15 eV, at the zone-boundary point k = (0, 0.5, 1). Here k is in the reciprocal axes of the conventional cell."]}, "run_times": {"this_calculation": ["PBE single point, 2 runs (10 atoms): 4 s (320 k-points) and 5 s (108 k-points, spin-polarised) on 4 vCPUs (AMD EPYC).", "PBE relaxation (10 atoms, 108 k-points, 6 steps): 5 s on 4 vCPUs (AMD EPYC).", "PBE single point with band energies, 2 runs (10 atoms, 108 k-points): 2 s (bands at 12 k-points) and 3 s (bands at 66 k-points) on 4 vCPUs (AMD EPYC).", "Together these used 76 vCPU-seconds."]}}